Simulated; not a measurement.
{"material": "amorphous Ge₃₀Se₅₂Te₁₃S₅", "family": "infrared chalcogenide glasses", "design": {"base": "Se", "second": "Ge", "second_percent": 30, "third": "Te", "third_percent": 13, "fourth": "S", "fourth_percent": 5}, "nominal_atomic_percent": {"Ge": 30.0, "S": 5.0, "Se": 52.0, "Te": 13.0}, "method": "One cell of this glass, which learned potentials quenched from the melt and DFT then relaxed. One cell's values scatter about the glass's. The melts were cooled under a load, which was chosen to bring six trial glasses near their measured densities. So fast a quench leaves more disorder than a real glass has, and the composition may really crystallise or unmix. VASP then calculated the cells in r²SCAN+rVV10 at one k-point, without spin. A cell counts as relaxed if no force is over 0.15 eV/Å. A learned potential proposes how the ions follow a strain or a field, and directions in which it slides are pinned. That can leave one cell's modulus a fifth too high. The moduli are Voigt's averages, an upper bound. Neighbours are counted within 0.4 Å of the sum of their covalent radii but not across four-membered rings, and their means are over the atoms. The mean bond length averages each kind of bond's median. The formation energy is from the elements' crystals and molecules, whose runs had their own cutoff and k-meshes, with no correction. The electrons' responses are plain r²SCAN's. The spectrum is of independent electrons on a finer mesh, with the empty bands raised by HSE06's shift. Tauc's line is fitted where α is 100,000 to 400,000 per cm. The index is at 1550 nm, from that spectrum alone. The index leaves out the defects' absorption, below the Tauc gap or under 0.25 eV in r²SCAN. A nearly gapless cell's index can be a fifth from the others'.", "check_against_measurements": {"summary": "Against measurements on chalcogenide films and glasses, this method's mean error, and its root-mean-square error in a change, were: density 3% low and 4% (32 cases, and 1 with no value); Young's modulus 14% low and 20% (32 cases); index 7% high and 11% (18 cases); dielectric constant κ 4% high and 24% (8 cases, and 2 with no value); Tauc gap 22% low and 29% (27 cases). Over amorphous materials of all sorts, they were 1% high and 2% for 50 bond lengths, and 1% high and 13% for 53 coordination numbers. Between like materials the Tauc gap did no better than predicting no change. There were too few cases to judge dielectric constant κ. No formation energy or thermal conductivity was compared.", "properties": {"density": {"bar": "met", "least_change_taken_as_resolved": "10%"}, "Young's modulus": {"bar": "missed, with an error in a change of 20%, against a bar of 13% and 44% for predicting no change", "least_change_taken_as_resolved": "22%"}, "refractive index": {"bar": "missed, with an error in a change of 11%, against a bar of 3.5% and 22% for predicting no change", "least_change_taken_as_resolved": "13%"}, "mean bond length": {"bar": "missed, with an error in a change of 2.7% among films, against a bar of 2% and 22% for predicting no change", "least_change_taken_as_resolved": "4%"}, "mean coordination number": {"bar": "missed, with an error in a change of 13% (15% among films), against a bar of 10% and 69% for predicting no change", "least_change_taken_as_resolved": "17%"}}, "failed": {"Tauc gap, between like materials": "an error in a change of 29%, against a bar of 9% and 24% for predicting no change"}}, "atoms_in_the_cell": {"Ge": 30, "S": 5, "Se": 52, "Te": 13}, "density_g_per_cm3": 4.279, "youngs_modulus_gpa": 19.069, "mean_coordination": 2.6, "mean_bond_length_angstrom": 2.412, "formation_energy_ev_per_atom": -0.168, "static_dielectric_constant": 11.309, "refractive_index": 2.646, "tauc_gap_ev": 1.423, "bulk_modulus_gpa": 13.814, "shear_modulus_gpa": 7.508, "electronic_dielectric_constant": 6.834, "hse06_gap_between_levels_at_gamma_ev": 1.394, "failures": [], "structure_from_the_learned_potential": {"cubic_cell_side_angstrom": 14.65, "positions_angstrom": {"Ge": [[8.841, 0.579, 5.356], [11.27, 1.898, 12.353], [13.408, 11.525, 8.72], [10.776, 13.625, 10.127], [1.973, 3.624, 10.214], [0.895, 11.807, 11.536], [13.156, 4.112, 6.321], [6.329, 13.595, 5.257], [10.844, 8.76, 9.116], [8.162, 6.277, 8.497], [4.338, 7.331, 6.226], [1.495, 9.325, 7.212], [1.815, 13.734, 0.062], [13.444, 1.785, 14.255], [0.24, 9.868, 3.854], [9.401, 11.241, 11.398], [2.676, 9.15, 12.78], [1.435, 6.206, 12.709], [9.163, 12.02, 3.766], [1.624, 2.762, 6.541], [2.967, 0.212, 11.323], [3.256, 7.047, 9.468], [8.802, 7.056, 1.515], [10.983, 4.394, 0.28], [3.29, 0.85, 4.683], [11.567, 5.405, 8.507], [8.857, 10.75, 0.322], [7.511, 3.658, 1.12], [11.949, 10.471, 2.086], [7.222, 6.058, 4.67]], "S": [[9.974, 9.111, 11.131], [12.889, 3.635, 8.521], [13.858, 10.575, 10.668], [1.263, 7.857, 8.925], [13.481, 2.02, 12.034]], "Se": [[3.029, 13.267, 2.055], [0.495, 8.32, 13.223], [0.293, 5.179, 10.937], [1.79, 4.754, 14.549], [7.178, 5.818, 0.263], [0.214, 8.23, 5.571], [4.503, 0.1, 9.546], [7.002, 5.018, 6.807], [13.594, 8.775, 2.199], [6.777, 6.873, 10.286], [13.256, 3.916, 0.729], [10.425, 10.018, 3.833], [2.596, 2.424, 12.145], [3.76, 13.884, 13.322], [11.657, 5.951, 6.199], [8.863, 12.384, 9.396], [10.49, 13.568, 5.003], [2.418, 10.442, 3.171], [7.573, 9.083, 1.439], [7.633, 11.188, 12.969], [7.223, 0.405, 3.576], [11.192, 12.565, 12.181], [1.151, 1.99, 8.734], [4.006, 13.399, 5.545], [9.357, 6.382, 3.738], [2.966, 10.709, 11.052], [11.105, 10.127, 14.537], [10.905, 6.794, 0.455], [10.093, 1.239, 10.414], [12.451, 7.16, 9.79], [9.185, 8.142, 7.482], [3.943, 2.773, 5.994], [4.014, 5.478, 0.487], [3.7, 4.764, 8.993], [7.323, 0.042, 7.103], [7.153, 11.405, 4.899], [0.818, 11.618, 7.493], [6.025, 8.039, 4.61], [10.338, 4.056, 12.697], [4.12, 9.655, 14.561], [9.535, 4.628, 9.415], [0.704, 1.114, 0.78], [12.969, 12.592, 2.247], [0.927, 13.927, 10.519], [9.683, 3.13, 1.835], [11.754, 10.304, 7.574], [11.384, 0.62, 14.366], [0.734, 4.856, 5.959], [8.683, 12.771, 1.545], [12.65, 13.791, 8.669], [3.724, 9.754, 6.58], [3.656, 7.014, 11.922]], "Te": [[0.201, 11.831, 14.041], [9.781, 2.924, 5.761], [12.306, 2.228, 4.761], [3.129, 8.346, 1.833], [6.289, 3.728, 3.566], [6.196, 1.918, 14.384], [5.372, 8.434, 8.704], [0.73, 0.782, 5.152], [3.872, 1.08, 2.164], [3.751, 4.734, 2.973], [6.551, 3.047, 11.851], [6.773, 0.619, 10.676], [13.88, 12.132, 4.625]]}}, "structure_relaxed_by_dft": {"cubic_cell_side_angstrom": 14.651, "positions_angstrom": {"Ge": [[8.886, 0.681, 5.326], [11.291, 1.878, 12.373], [13.423, 11.464, 8.687], [10.833, 13.652, 10.085], [1.943, 3.604, 10.29], [0.885, 11.758, 11.524], [13.27, 4.07, 6.49], [6.403, 13.666, 5.296], [10.791, 8.722, 9.133], [8.093, 6.242, 8.453], [4.374, 7.247, 6.092], [1.574, 9.334, 7.068], [1.698, 13.588, 0.235], [13.378, 1.673, 14.403], [0.387, 10.052, 3.653], [9.415, 11.289, 11.386], [2.861, 9.179, 12.752], [1.434, 6.241, 12.621], [9.212, 12.082, 3.765], [1.751, 2.693, 6.686], [2.917, 0.145, 11.465], [3.219, 7.066, 9.382], [8.782, 7.053, 1.438], [10.852, 4.319, 0.314], [3.425, 0.839, 4.739], [11.531, 5.364, 8.578], [8.872, 10.783, 0.318], [7.145, 3.805, 1.109], [11.954, 10.518, 2.048], [7.182, 6.046, 4.589]], "S": [[9.862, 9.126, 11.123], [12.868, 3.599, 8.672], [13.881, 10.488, 10.618], [1.231, 7.853, 8.742], [13.52, 1.92, 12.173]], "Se": [[2.686, 12.898, 2.339], [0.653, 8.387, 13.28], [0.248, 5.198, 10.884], [1.88, 4.854, 14.488], [7.246, 5.882, 0.016], [0.483, 8.282, 5.257], [4.513, 0.091, 9.721], [6.983, 4.992, 6.736], [13.596, 8.837, 2.179], [6.734, 6.843, 10.263], [13.084, 3.768, 0.927], [10.46, 10.071, 3.826], [2.524, 2.379, 12.247], [3.642, 13.775, 13.493], [11.794, 5.939, 6.287], [8.887, 12.426, 9.383], [10.553, 13.693, 4.901], [2.38, 10.538, 2.408], [7.622, 9.13, 1.48], [7.661, 11.293, 12.978], [7.196, 0.535, 3.606], [11.287, 12.543, 12.108], [1.073, 1.969, 8.837], [4.103, 13.34, 5.552], [9.327, 6.258, 3.611], [2.968, 10.737, 10.983], [11.096, 10.108, 14.509], [10.917, 6.731, 0.458], [10.147, 1.255, 10.392], [12.325, 7.111, 9.937], [9.189, 8.089, 7.455], [4.078, 2.546, 6.334], [4.09, 5.604, 0.106], [3.652, 4.731, 9.01], [7.423, 0.135, 7.136], [7.264, 11.479, 4.978], [0.781, 11.593, 7.374], [6.205, 8.148, 4.738], [10.441, 4.083, 12.654], [4.453, 9.558, 14.344], [9.46, 4.585, 9.395], [0.673, 1.021, 0.931], [12.964, 12.654, 2.204], [0.926, 13.878, 10.508], [9.324, 3.009, 1.65], [11.773, 10.209, 7.565], [11.248, 0.591, 14.394], [0.838, 4.816, 6.169], [8.668, 12.799, 1.545], [12.684, 13.744, 8.592], [3.791, 9.77, 6.499], [3.625, 6.992, 11.799]], "Te": [[0.052, 11.805, 13.983], [9.922, 2.977, 5.721], [12.48, 2.21, 4.865], [3.881, 7.645, 1.644], [5.745, 4.007, 3.518], [5.688, 2.145, 14.406], [5.339, 8.482, 8.755], [0.859, 0.719, 5.295], [3.821, 1.414, 2.288], [3.41, 5.482, 3.669], [6.502, 3.085, 11.873], [6.752, 0.585, 10.857], [13.862, 12.167, 4.584]]}}, "run_times": ["melt and quench on a learned NEP in LAMMPS, and an anneal on PET-MAD-S 1.6, 6 runs (100 atoms): 1,033 to 1,083 s each on 4 vCPUs (AMD EPYC).", "r²SCAN+rVV10 relaxation in VASP, 6 runs (100 atoms): 1,007 to 2,496 s each on 16 vCPUs (AMD EPYC).", "r²SCAN response to a field in VASP, 4 runs (100 atoms): 2,371 to 5,166 s each on 16 vCPUs (AMD EPYC).", "r²SCAN+rVV10 force constants in VASP, 3 runs (100 atoms): 571 to 1,040 s each on 16 vCPUs (AMD EPYC, Intel Xeon).", "r²SCAN+rVV10 elastic constants in VASP, 6 runs (100 atoms): 953 to 1,772 s each on 16 vCPUs (AMD EPYC, Intel Xeon).", "HSE06 levels in VASP, 4 runs (100 atoms): 222 to 298 s each on 16 vCPUs (AMD EPYC, Intel Xeon).", "r²SCAN optical spectrum in VASP, 4 runs (100 atoms): 713 to 818 s each on 16 vCPUs (AMD EPYC)."]}